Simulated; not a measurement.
{"formula": "CaMgPd2Ga2", "space_group": "P-3m1", "property": "orbital make-up of the electronic states", "method": {"name": "r²SCAN, with Löwdin's projections of the states", "program": "our DFT code", "known_error": "In our tests on 61 crystals, our DFT code and VASP agreed within 0.05 eV on a centre and 1 point on a share nine times in ten, but another choice of orbitals often changes a share by 10 to 60% of itself, and typically moves a centre by 0.1 eV, or by 0.3 for an early metal's d and 0.7 for a metal's p."}, "notes": ["Our DFT code projects the states on free atoms' orbitals, made orthogonal by Löwdin's method, and our own script averages over energy, so counts and shares are approximate.", "A shell's centre is the mean energy of the middle 80% of its filled states, over all its element's atoms, and its marks are the means around their 10% and 90% points. Its count includes its share of the bonds, so a formally empty shell has one too.", "Energies are from the Fermi level, and states are counted down to −12 eV, or −17 for Ga 4s and Ga 4p. A shell may have gaps between its marks, so its centre is a mean and needn't be a level. Weight in a distant band can pull a mark far out, and the centre too.", "Densities of states are of both spins, and are converged to about 5%, except beside narrow peaks and in dips. Those at the Fermi level are averaged over about 0.1 eV, so beside a steep edge they take in its tail.", "The rest of the states lies in shells that aren't named, such as most elements' outer s, or in no orbital, as between the atoms. Most metals' empty p shells aren't projected on, so their neighbours' counts and shares take in part of that weight.", "The empty d shell of Ca is projected on for the shares, and not for the counts.", "The d shell of Ca is wide enough to take in part of the neighbours' states, so its weight at the Fermi level can be too high."], "values": {"filled_shells": {"Pd 4d": {"electrons_per_atom": 9.4, "centre_eV": -3.37, "lower_mark_eV": -4.7, "upper_mark_eV": -2.2}, "Ga 4s": {"electrons_per_atom": 1.4, "centre_eV": -6.37, "lower_mark_eV": -8.3, "upper_mark_eV": -1.5}, "Ga 4p": {"electrons_per_atom": 2.6, "centre_eV": -2.54, "lower_mark_eV": -5.2, "upper_mark_eV": -0.4}}, "states_at_the_fermi_level_per_eV_per_atom": 0.37, "mean_states_per_eV_per_atom_in_ranges_from_the_fermi_level": {"−1.5 to 0 eV": 0.42, "−0.3 to 0 eV": 0.41, "0 to 0.3 eV": 0.38, "0 to 1.5 eV": 0.38}, "shares_at_the_fermi_level_percent": {"Ga 4p": 54, "Pd 4d": 17, "Ca 3d": 13, "Ga 4s": 5, "the rest": 12}, "states_at_the_fermi_level_per_eV_per_atom_of_its_element": {"Ca 3d": 0.28, "Pd 4d": 0.19, "Ga 4s": 0.057, "Ga 4p": 0.59}}, "structure": {"cell": {"a": 4.367, "c": 6.927}, "sites": [["Ca", "1a", 0, 0, 0], ["Mg", "1b", 0, 0, 0.5], ["Pd", "2d", "1/3", "2/3", 0.3198], ["Ga", "2d", "1/3", "2/3", 0.7086]], "relaxed_in": "r²SCAN", "starting_structure": "a calculated one from the Alexandria database"}, "ground_state": {"method": "r²SCAN", "program": "our DFT code", "energy_above_hull_meV_per_atom": 11, "magnetic_order": "none"}, "notes_on_the_results": {"notes": ["Within 1.5 eV of the Fermi level the density of states, per eV and atom and averaged over about 0.1 eV, is highest (0.44) at −0.30 eV. Within 1.5 eV of the Fermi level it is lowest (0.35) at +0.60 eV."]}, "run_times": {"this_property": ["Our DFT code, r²SCAN single point with density of states, 2 runs (6 atoms, 405 k-points, 2,890-point k-mesh for the density of states): 10 to 12 s each on 16 vCPUs (AMD EPYC).", "Of these, the runs added for the analysis of the shells (methods run: r²SCAN) used 2.7 vCPU-minutes.", "Of these, the runs added for the analysis of the Fermi level (methods run: r²SCAN) used 3.2 vCPU-minutes.", "A calculation may also rest on runs that weren't added for it."]}}